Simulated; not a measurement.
{"formula": "C10H10O12Zn2", "space_group": "P2_1/c", "property": "refractive index and optical absorption", "method": {"name": "r²SCAN+rVV10 by independent particles, moved to HSE06's gap, without excitons, local fields, phonons or spin–orbit coupling", "program": "dft", "known_error": "In our tests on 54 crystals with direct gaps over 1.2 eV, it missed the refractive index measured below the gap by 3% on average, while Abbe numbers were about a quarter too high, and absorption near the edge was often only half the measured."}, "notes": ["Local fields, which are strong in a molecule or a molecular ion, would lower the index most along its bonds, and can halve the birefringence, though they hardly changed a carbonate's.", "Coordinates of k are in the reciprocal axes of the conventional cell.", "The remaining notes are on the crystal's structure and ground state.", "The gap in r²SCAN+rVV10 is typically 20 to 30% too narrow, by our tests."], "structure": {"cell": {"a": 5.126, "b": 16.211, "c": 8.995, "beta": 116.25}, "sites": [["Zn", "4e", 0.0312, 0.1654, 0.3708], ["H", "4e", 0.0382, 0.0884, 0.6393], ["H", "4e", -0.0083, 0.6853, 0.8452], ["H", "4e", 0.3564, 0.0534, 0.5558], ["H", "4e", 0.3918, 0.6005, 0.6454], ["H", "4e", 0.4265, 0.6125, 0.9806], ["C", "4e", 0.0565, 0.0845, 0.026], ["C", "4e", 0.091, 0.1762, 0.0486], ["C", "4e", 0.2182, 0.5565, 0.5829], ["C", "4e", 0.2783, 0.0274, 0.1095], ["C", "4e", 0.4191, 0.554, 0.2775], ["O", "4e", 0.0621, 0.2156, 0.9216], ["O", "4e", 0.0715, 0.6374, 0.9189], ["O", "4e", 0.124, 0.2088, 0.1825], ["O", "4e", 0.2436, 0.503, 0.1789], ["O", "4e", 0.3722, 0.0913, 0.4743], ["O", "4e", 0.3557, 0.6285, 0.2891]], "relaxed_in": "r²SCAN+rVV10", "starting_structure": "a measured one from the Crystallography Open Database"}, "values": {"refractive_index_at_long_wavelengths": 1.7, "electronic_permittivity": 2.87, "refractive_index_at_589_nm": 1.73, "refractive_index_at_589_nm_by_polarisation": {"at 24° from c": 1.58, "at 50° from a": 1.78, "along b": 1.82}, "birefringence_at_long_wavelengths": 0.22, "birefringence_at_589_nm": 0.248, "abbe_number": 26, "onset_of_direct_absorption_at_1_per_μm_eV": 4.27, "onset_above_band_gap_eV": 0.01, "onset_of_direct_absorption_at_10_per_μm_eV": 4.42, "direct_absorption_at_589_nm_per_μm": 0, "efficiency_of_an_ideal_solar_cell_0.5_μm_thick_by_direct_absorption_percent": 0.0}, "ground_state": {"method": "r²SCAN+rVV10", "program": "dft", "energy_above_hull_meV_per_atom": 109, "magnetic_order": "none"}, "notes_on_the_results": {"notes": ["Every transition is moved up by 0.98 eV, which makes the least direct gap 4.26 eV, as in HSE06. That is also its band gap.", "The transition across r²SCAN+rVV10's least direct gap, at the zone-boundary point k = (0.5, 0, 0), is weak: its Kane energy 2|p|²/m is 0.46 eV, as a mean over polarisations. The first transition at that point whose mean Kane energy is 1 eV or more lies 0.48 eV higher.", "Some polarisation reaches 1 per μm at 4.26 eV, and at 4.85 eV all of them do, a spread of 0.59 eV. The first polarisation lies along b and the last at 11° from c, 90° apart.", "Up to 11 eV, the mean ε₂, smoothed by 0.1 eV, has 6 peaks, of which the lowest in energy and the most prominent are 1.8 at 4.8 eV, 3.4 at 5.6 eV, 1.5 at 6.4 eV and 2.0 at 8.2 eV.", "The onsets share the error of HSE06's gap. In our tests on crystals other than halides to which it gave 4 to 6 eV, HSE06 missed 14 measured band gaps by 0.4 eV on average, nearly always too narrow, and 28 edges of absorption by as much, either way."]}, "run_times": {"this_property": ["HSE06 single point with band energies (68 atoms, 10 k-points, bands at 6 k-points): 40 s on 32 vCPUs (Intel Xeon).", "r²SCAN+rVV10 single point with independent-particle optics (68 atoms, 30 k-points, 309 bands, k·p interpolation between the k-points): 71 s on 16 vCPUs (AMD EPYC).", "r²SCAN+rVV10 single point with independent-particle optics (68 atoms, 30 k-points, 1 k-point for the optics, 95 empty bands): 50 s on 16 vCPUs (AMD EPYC).", "Together these used 54 vCPU-minutes."]}}